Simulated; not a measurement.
{"formula": "BaSO4", "space_group": "Pnma", "property": "a first look at the mean thermal expansion and, from orthorhombic up, each axis's", "method": {"name": "quasi-harmonic phonons in a learned potential, starting from the crystal as relaxed in r²SCAN", "program": "the learned potential PET-MAD", "settings": {"potential": "PET-MAD"}, "run_in": "PET-MAD", "by_quantity": ["bulk modulus: PET-MAD, Reuss's bound at 300 K, on a structure that the potential relaxed and DFT didn't", "Grüneisen parameter: PET-MAD, quasi-harmonic to first order, on a structure that the potential relaxed and DFT didn't, at 300 K", "heat capacity: PET-MAD, quasi-harmonic to first order, at constant pressure, on a structure that the potential relaxed and DFT didn't, at 300 K", "linear thermal expansion: PET-MAD, quasi-harmonic to first order, on a structure that the potential relaxed and DFT didn't, at 300 K; a mean over directions"], "in_general": "The potential, not DFT, relaxes the crystal, whose phonons are calculated with it pulled and pushed. Grüneisen's relation gives the expansion, at the volume of 0 K. A potential's phonons can change erratically with strain. Which axis expands most is often wrong. The potential gives the forces and stresses. Our own scripts relax the crystal and take its compliance and force constants by finite differences, phonopy interpolates those, and the scripts sum over the modes.", "caveats": ["The phonons are on a dense mesh, with the crystal pulled and pushed a little. The axes are those of its cell in Pnma, with a = 8.90, b = 5.46 and c = 7.16 Å. The values along them are very unsure: the length of our pulls alone can part two equivalent directions by 10 × 10⁻⁶/K, as it did when hcp Zr was treated as orthorhombic. It leaves out electrons, spins, defects, melting and other changes of phase, and any anharmonicity beyond the modes' shift with strain.", "This first-order formula was chosen here over the full quasi-harmonic one because it matched measured expansions better, and this crystal may have been among those compared."]}, "structure": {"cell": {"a": 8.906, "b": 5.453, "c": 7.176}, "sites": [["Ba", "4c", 0.1846, 0.25, 0.1577], ["S", "4c", 0.0635, 0.25, 0.6906], ["O", "4c", 0.1852, 0.25, 0.5503], ["O", "4c", 0.4136, 0.25, 0.8942], ["O", "8d", 0.0807, 0.029, 0.8115]], "relaxed_in": "r²SCAN", "starting_structure": "a measured one from the Crystallography Open Database"}, "values": {"mean_linear_thermal_expansion_at_300_K_by_a_learned_potential_in_10⁻⁶/K": 24.0, "mean_linear_thermal_expansion_from_300_to_1000_K_by_a_learned_potential_in_10⁻⁶/K": null, "mean_Grüneisen_parameter_at_300_K_by_a_learned_potential": 2.06, "thermal_pressure_coefficient_at_300_K_by_a_learned_potential_in_MPa/K": 4.0, "Reuss_bulk_modulus_at_300_K_by_a_learned_potential_in_GPa": "51.3 (and 58.3 at 0 K without vibrations)", "heat_capacity_at_constant_pressure_at_300_K_by_a_learned_potential_in_J/(K·mol_of_atoms)": 17.9, "thermal_expansion_along_a_at_300_K_by_a_learned_potential_in_10⁻⁶/K": 21.4, "thermal_expansion_along_b_at_300_K_by_a_learned_potential_in_10⁻⁶/K": 34.3, "thermal_expansion_along_c_at_300_K_by_a_learned_potential_in_10⁻⁶/K": 16.1}, "notes_on_the_results": {"notes": ["Thermal expansion, quasi-harmonic to first order, in the learned potential PET-MAD, which learned r²SCAN. The potential itself relaxed the crystal, to 14.49 Å³ per atom, and every value here is for that structure, which DFT didn't relax. The phonons are on a dense mesh, with the crystal pulled and pushed a little. The axes are those of its cell in Pnma, with a = 8.90, b = 5.46 and c = 7.16 Å. The values along them are very unsure: the length of our pulls alone can part two equivalent directions by 10 × 10⁻⁶/K, as it did when hcp Zr was treated as orthorhombic. It leaves out electrons, spins, defects, melting and other changes of phase, and any anharmonicity beyond the modes' shift with strain.", "At 300 K the mean linear coefficient is 24.0 × 10⁻⁶/K: 21.4 along a, 34.3 along b and 16.1 along c. The mean coefficient is 18.4 at 100 K, 22.6 at 200 K, 24.7 at 400 K and 25.1 at 500 K. By 700 K its length along an axis has changed by over 1.7%, beyond which this first-order theory isn't trusted. At face value, and if the crystal stays solid, it gives an average of 25.3 from 300 to 1000 K, which isn't counted as a result. The modes and the stiffness are kept as at 0 K, so a real crystal's coefficient usually rises further when hot.", "At 300 K the coefficient is the mean Grüneisen parameter, 2.06, times the heat capacity, 1.94 J/(K cm³), over three times the bulk modulus, 55.6 GPa by Reuss's bound, all at the volume that zero-point motion gives at 0 K. The first two multiply to the thermal pressure coefficient, by which the pressure rises at fixed volume: 4.00 MPa/K.", "The lowest third of the modes, at 96 cm⁻¹ on average and with 46% of their kinetic energy on Ba, have a Grüneisen parameter of 2.91, and add 16.1 × 10⁻⁶/K to the mean coefficient. For the middle third (331 cm⁻¹, 86% on O) those are 1.65 and 7.4, and for the highest (910 cm⁻¹, 71% on O) 0.27 and 0.4.", "If the cell were held, the thermal pressure would grow by 4.22 along a, 4.24 along b and 3.50 along c, in MPa/K. The compliances that turn that into strain, at the volume of 0 K, are S₁₁ = 16.5, S₂₂ = 18.9, S₃₃ = 11.0, S₁₂ = −8.91, S₁₃ = −2.93 and S₂₃ = −2.39 per TPa.", "Zero-point motion changes the static crystal's volume by +1.01%, and warming to 300 K by a further +1.64%. That takes the bulk modulus from the static crystal's 58.3 GPa to 51.3. The heat capacity at 300 K is 17.1 J/(K·mol of atoms) at constant volume, and 17.9 at constant pressure."]}, "run_times": {"this_calculation": ["The learned potential PET-MAD, relaxation (24 atoms): 14 s on 4 vCPUs (Intel Xeon).", "The learned potential PET-MAD, relaxation, and quasi-harmonic phonons in supercells (24-atom unit cell): 8.0 min on 4 vCPUs (Intel Xeon).", "Together these used 33 vCPU-minutes."]}}